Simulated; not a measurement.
{"formula": "K3Cr(PO4)2", "space_group": "C2/m", "property": "magnetocrystalline anisotropy and orbital moments", "method": {"name": "r²SCAN with spin–orbit coupling, in the projected form, by second variation", "program": "dft", "known_error": "On insulators with first-row d³ or high-spin d⁵ ions in our tests, it missed the measured anisotropy by up to 0.35 meV per magnetic atom. On eight of those in the DFT code, second variation missed by up to 0.13 meV, which was half of that crystal's measured value, and gave the wrong sign for one with a tiny anisotropy. r²SCAN has no unique form for spins that can tilt. On 60 random magnets with small cells, in the DFT code but with older PAW data and coarser k-meshes, the spin–orbit part in its multicollinear form, which we trust less, differed from the projected form's by a median of 21%, and had the other sign for 6. In the projected form, second variation came within 10% of self-consistent runs for 56 of the 58 of those that had both."}, "notes": ["In the calculated order, spins are opposed in half of the Cr–Cr pairs at 5.23 Å and in all at 5.31 Å. The real crystal's pattern can be another.", "Spin–orbit coupling is added to the collinear state by second variation. In r²SCAN the spin moments within atomic spheres are Cr ±2.44 μB. This calculation leaves out the U, so its moments and gap differ from the ground state's. Without spin–orbit coupling, and on a rough k-mesh, the gap is about 3.2 eV.", "The anisotropy is for 0 K, and includes the dipolar energy. We haven't tested the orbital moments against measurements.", "The remaining notes are on the crystal's structure and ground state.", "In our tests on oxides, the gap in r²SCAN with a U missed measured ones by 0.5 eV on average, and was about as often too wide as too narrow.", "r²SCAN+U can choose the wrong magnetic order, or give one to a crystal that really has none."], "caution": "Some of these results are doubtful; see the notes after them.", "structure": {"cell": {"a": 9.001, "b": 5.31, "c": 7.736, "beta": 90.7}, "sites": [["K", "2a", 0, 0, 0], ["K", "4i", 0.3076, 0, 0.2311], ["Cr", "2c", 0, 0, 0.5], ["P", "4i", 0.3468, 0, 0.7021], ["O", "4i", 0.2127, 0, 0.5781], ["O", "4i", 0.2975, 0, 0.8895], ["O", "8j", 0.0551, 0.262, 0.3261]], "relaxed_in": "r²SCAN+U (U = 1 eV on Cr)", "starting_structure": "a calculated one, made by putting other elements into a structure from the Materials Project or the Crystallography Open Database and relaxing it with the learned potential PET-OMat"}, "values": {"anisotropy_constant_MJ_per_m3": 0.035, "anisotropy_energy_meV_per_magnetic_atom": 0.041, "easy_axis": "[0.06 −0.02 1]", "hard_axis": "[0.35 1 −0.01]", "direction_is_clear_of_the_known_error": false, "orbital_moments_μB": {"spins along [0.06 −0.02 1]": {"Cr": -0.028}, "spins along [−1 1 0.08]": {"Cr": -0.026}}}, "ground_state": {"method": "r²SCAN+U", "program": "dft", "energy_above_hull_meV_per_atom": 0, "magnetic_order": "antiferromagnetic"}, "notes_on_the_results": {"notes": ["The easiest direction comes out as [0.06 −0.02 1]. Spins along [−1 1 0.08] cost 0.041 meV per magnetic atom more, and along [0.35 1 −0.01], the hardest, 0.057. The barrier between the first two is K = 0.0355 MJ/m³. K is less than semilocal functionals usually miss by in an insulator, so which direction is easier isn't settled. The order has less symmetry than the crystal, and this is for the domain whose spins are reversed by the shortest step along [110] and kept by that along [1 −1 0].", "In meV per magnetic atom, the energy along [−1 1 0.08] less that along [0.06 −0.02 1] is made of +0.046 from spin–orbit coupling in second variation and −0.005 from the dipolar fields between the atoms (without a sample's shape). Half the change in each element's spin–orbit energy is K +0.000, Cr +0.044, P +0.001, O +0.002. That splits what two elements cause together equally between them, and would add up to the first part if second order were exact.", "Orbital moments are means over a site's atoms, projected on orthogonalised (Löwdin) atomic orbitals, in second variation, and positive where parallel to the atom's spin.", "The dipolar part is summed over the spin density of the run without spin–orbit coupling. It leaves out each atom's field on itself, taking an atom to be all the points that lie nearest to it. With touching spheres as the atoms, it would be −0.003 meV per magnetic atom, in place of −0.005.", "In its projected form, r²SCAN sees the spin density only along the direction that is being tested, so a tilt of the spins away from that direction has no exchange field.", "The finest k-mesh has 360 points, with a smearing of 0.05 eV. The directions are compared by their free energies at that smearing. The PAW data and the cutoff, of 594 eV, are the defaults of the DFT code."]}, "run_times": {"this_property": ["r²SCAN single point (28 atoms, 45 k-points, spin-polarised): 21 s on 8 vCPUs (Intel Xeon).", "NumPy and SciPy, dipolar sum over the spin density: 10 s on 8 vCPUs (Intel Xeon).", "r²SCAN single point with force-theorem magnetic anisotropy, continued from the converged state (28 atoms, 45 k-points, 360-point k-mesh for the non-self-consistent bands, spin-polarised): 6.4 min on 8 vCPUs (Intel Xeon).", "Together these used 55 vCPU-minutes."]}}